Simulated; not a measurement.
{"formula": "CsGaS2", "space_group": "C2/c", "property": "band gap under pressure", "method": {"name": "r²SCAN+rVV10, from cells of slightly less and more volume with the shape and atoms relaxed, at 0 K", "program": "dft", "known_error": "In our tests of r²SCAN on nine mostly stiff crystals without moments, the gap's dE/d ln V was on average 1.0 eV from the measured one and its dE/dP 7 meV per GPa, though a soft crystal's error per GPa can be many times that."}, "notes": ["The remaining notes are on the crystal's structure and ground state.", "A real form can lie above another if it is made at high pressure or temperature. DFT can also misrank two forms, as r²SCAN puts rutile above anatase, and hcp Co above bcc.", "The gap in r²SCAN+rVV10 is typically 20 to 30% too narrow, by our tests."], "caution": "Some of these results are doubtful; see the notes after them.", "values": {"gap_slope_with_pressure_meV_per_GPa": 19.8, "gap_slope_with_log_volume_eV": -0.34, "least_direct_gap_slope_with_log_volume_eV": -2.8, "hydrostatic_bulk_modulus_GPa": 17.2}, "structure": {"cell": {"a": 7.338, "b": 12.148, "c": 5.9, "beta": 113.45}, "sites": [["Cs", "4e", 0, 0.1443, 0.25], ["Ga", "4e", 0, 0.5033, 0.25], ["S", "8f", 0.1829, 0.3983, 0.0956]], "relaxed_in": "r²SCAN+rVV10", "starting_structure": "a measured one from the Crystallography Open Database"}, "ground_state": {"method": "r²SCAN+rVV10", "program": "dft", "energy_above_hull_meV_per_atom": 26, "band_gap_eV": 3.75, "magnetic_order": "none"}, "notes_on_the_results": {"notes": ["With 2% less and more volume (steps of 0.02 in ln V), and the shape and atoms relaxed, the pressure changes by +0.37 and −0.32 GPa, which is a bulk modulus of 17.2 GPa. Each 1% of volume changes a by 0.47%, b by 0.35% and c by 0.11%, and the angles too.", "The r²SCAN+rVV10 gap changes by +6 meV when squeezed and by −7 meV when stretched, so dE/d ln V is −0.34 eV and dE/dP is 19.8 meV per GPa.", "The least direct gap changes by +57 meV when squeezed and by −55 meV when stretched, so its dE/d ln V is −2.80 eV and its dE/dP is 162.6 meV per GPa.", "A slope of under 1 eV in the volume is within the method's error, so even its sign is unsure.", "The remaining notes are on the crystal's structure and ground state.", "The crystal lies 26 meV per atom above another structure of this formula, one from OQMD in space group C2/c too but with its atoms arranged differently."]}, "run_times": {"this_property": ["r²SCAN+rVV10 relaxation in a fixed cell, 9 runs (8 atoms, 160 k-points): from 10 s (1 step) to 18 s (4 steps) on 16 vCPUs (AMD EPYC), summing to 1.9 min.", "r²SCAN+rVV10 single point with band energies, 3 runs (8 atoms): from 12 s (36 k-points, bands at 45 k-points) to 14 s (36 k-points, bands at 46 k-points) on 4 vCPUs (AMD EPYC), summing to 39 s.", "Together these used 32 vCPU-minutes."]}}